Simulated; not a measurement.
{"formula": "CdZnS2", "space_group": "Cm", "property": "surface energy and band edges", "of": {"face": "(1 1 -3)", "terminations": ["CdZnS2, with CdZnS2 at 2.00 Å beneath it as cut", "CdZnS2, with CdZnS2 at 2.00 Å beneath it as cut"]}, "method": {"name": "r²SCAN on a slab, with HSE06 for the band edges that are marked so", "program": "dft", "known_error": "In our tests on ten faces, ionisation energies were on average 0.4 eV off in HSE06 and 0.8 in r²SCAN, and up to 1.1 and 1.7 too low (MgO), and seven faces' affinities 0.3 and 0.4 eV off on average, and up to 0.9 and 1.2; the surface energy is untested."}, "notes": ["The cut breaks 4.5 Cd–S (2.53 to 2.54 Å) and 4.5 Zn–S (2.33 to 2.36 Å) bonds per nm², for the two new faces together.", "The slab's two sides end in the same planes, but their atoms may lie differently, so its energy and stress are their means, and any pair of numbers has one for each.", "The slab is bare and stoichiometric. A learned potential (PET-OMat) chose its cut and starting positions, from which r²SCAN relaxed it, with its middle held. A reconstruction may have been missed.", "The remaining notes are on the crystal's structure and ground state.", "The gap in r²SCAN is typically 20 to 30% too narrow, by our tests."], "structure": {"cell": {"a": 13.169, "b": 3.954, "c": 6.942, "beta": 99.64}, "sites": [["Cd", "2a", 0, 0, 0], ["Cd", "2a", 0.2431, 0, 0.7322], ["Zn", "2a", 0.4918, 0, 0.4828], ["Zn", "2a", 0.7483, 0, 0.245], ["S", "2a", 0.1955, 0, 0.0718], ["S", "2a", 0.4381, 0, 0.7856], ["S", "2a", 0.6717, 0, 0.5258], ["S", "2a", 0.9286, 0, 0.3181]], "relaxed_in": "r²SCAN", "starting_structure": "a calculated one from the Alexandria database", "slab": {"atoms": 72, "thickness_A": 18.0, "surface_cell": {"a": 6.87, "b": 13.19, "gamma": 79.7}}}, "values": {"mean_surface_energy_J_per_m2": 0.49, "ionisation_energy_eV": [6.32, 6.16], "electron_affinity_eV": [4.38, 4.22], "ionisation_energy_hse06_eV": [6.72, 6.56], "electron_affinity_hse06_eV": [4.17, 4.01], "mean_tensile_surface_stress_averaged_over_directions_N_per_m": 0.1, "outer_atoms_move_out_from_slab_middle_A": [{"S": {"least": 0.07, "greatest": 0.2}, "Cd": -0.35, "Zn": -0.5}, {"S": {"least": 0.05, "greatest": 0.22}, "Cd": -0.4, "Zn": -0.49}]}, "ground_state": {"method": "r²SCAN", "program": "dft", "energy_above_hull_meV_per_atom": 14, "magnetic_order": "none"}, "notes_on_the_results": {"notes": ["The remaining notes are on the crystal's structure and ground state.", "Another structure of this formula, one built by analogy in space group I-42d, lies 6 meV per atom below the crystal."]}, "run_times": {"this_property": ["The learned potential PET-OMat, first guess at the structure, which DFT may not use (8 atoms): 9 s on 4 vCPUs (Intel Xeon).", "The learned potential PET-OMat, screening and relaxations of candidate slabs, 3 runs (at most 128 atoms): from 47 s (1 face) to 4.2 min (15 faces) on 16 vCPUs (AMD EPYC), summing to 6.3 min.", "r²SCAN relaxation in a fixed cell, 6 runs (cell with vacuum): from 25 s (48 atoms, 6 k-points, 4 steps) to 64 s (72 atoms, 5 k-points, 5 steps) on 16 vCPUs (AMD EPYC), summing to 4.2 min.", "r²SCAN single point, 9 runs (cell with vacuum): from 14 s (48 atoms, 4 k-points) to 2.4 min (72 atoms, 6 k-points) on 16 vCPUs, summing to 6.4 min.", "r²SCAN single point, 5 runs: from 13 s (8 atoms, 78 k-points) to 38 s (48 atoms, 2 k-points, cell with vacuum) on 4 vCPUs, summing to 1.9 min.", "r²SCAN single point with band energies, 3 runs (72 atoms, 6 k-points, cell with vacuum): from 1.8 min to 2.2 min (both of those: bands at 17 k-points) on 16 vCPUs (AMD EPYC), summing to 5.9 min.", "r²SCAN single point with band energies, 2 runs (8 atoms, bands at 1 k-point): 7 s (64 k-points) and 13 s (48 k-points) on 4 vCPUs.", "HSE06 single point, 4 runs: from 9 s (8 atoms, 64 k-points) to 2.4 min (48 atoms, 4 k-points, cell with vacuum) on 16 vCPUs (AMD EPYC), summing to 4.6 min.", "Together these used 7.4 vCPU-hours.", "These runs were for 3 cuts of its faces together."]}}